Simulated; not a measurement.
{"formula": "Y2MnSe4", "space_group": "Fd-3m", "property": "dielectric response", "method": {"name": "r²SCAN+rVV10 finite displacements for the vibrations and the Born charges, by forces and Berry phases, and PBEsol+U (U = 3.9 eV on Mn) perturbation theory for the electronic permittivity, at 0 K, in its magnetic order and averaged over that order's domains", "program": "dft", "known_error": "In our tests on magnetic insulators, nearly all with a U, PBEsol's electronic permittivity on its own structures was typically 17% above the measured one (17 crystals, whose mean errors ran from 5 to 40%), and in CrN, where it stood in as it does here, both permittivities were about 35% above those of one measured film."}, "notes": ["The indices and the reflectance, at normal incidence, hold well below the gap and above the vibrations, and the polarisability is by Clausius and Mossotti's relation.", "Tensors have x along a and y in the plane of a and b, and a Born tensor is that of the atom at its site's listed position, with a row for each direction of the field.", "The listed frequencies are harmonic, at Γ and transverse, with each degenerate set given once. Stability away from Γ wasn't calculated.", "The remaining notes are on the crystal's structure and ground state.", "Without a U, the gap in r²SCAN+rVV10 of a compound with moments on an open d shell can be several times too narrow.", "r²SCAN+rVV10 can choose the wrong magnetic order, or give one to a crystal that really has none."], "caution": "Some of these results are doubtful; see the notes after them.", "structure": {"origin_choice": 2, "cell": {"a": 11.53}, "sites": [["Y", "16c", 0, 0, 0], ["Mn", "8b", 0.375, 0.375, 0.375], ["Se", "32e", 0.247, 0.247, 0.247]], "relaxed_in": "r²SCAN+rVV10", "starting_structure": "a calculated one, made by putting other elements into a structure from the Materials Project or the Crystallography Open Database and relaxing it with the learned potential PET-OMat"}, "values": {"static_permittivity": 13.7, "electronic_permittivity": 7.01, "ionic_permittivity": 6.7, "refractive_index": 2.65, "principal_refractive_indices": [2.648, 2.648, 2.648], "birefringence": 0.0, "reflectance_below_the_gap": 0.204, "electronic_polarisability_Å3_per_formula_unit": 30.5, "static_permittivity_tensor": [[13.7, 0, 0], [0, 13.7, 0], [0, 0, 13.7]], "electronic_permittivity_tensor": [[7.01, 0, 0], [0, 7.01, 0], [0, 0, 7.01]], "born_charges_e": [{"site": "Y", "mean": 3.67, "tensor": [[3.67, 0.39, 0.39], [0.39, 3.67, 0.39], [0.39, 0.39, 3.67]]}, {"site": "Mn", "mean": 2.49}, {"site": "Se", "mean": -2.46, "tensor": [[-2.46, -0.26, -0.26], [-0.26, -2.46, -0.26], [-0.26, -0.26, -2.46]]}], "infrared_active_frequencies_cm-1": [80, 156, 191, 216], "permittivity_that_each_adds": [0.39, 4.29, 1.24, 0.78], "other_optical_frequencies_cm-1": [48, 88, 112, 121, 122, 154, 158, 169, 171, 203, 205, 238], "highest_polar_longitudinal_frequency_cm-1": 249}, "ground_state": {"method": "r²SCAN+rVV10", "program": "dft", "energy_above_hull_meV_per_atom": 20, "magnetic_order": "antiferromagnetic"}, "notes_on_the_results": {"notes": ["Perturbation theory here doesn't take r²SCAN with spin, so the electronic permittivity is PBEsol+U's, on the same structure. HSE06 gave no electronic permittivity. The response to a field didn't converge with the k-points of our usual mesh, and no finer one was run. So PBEsol stood in for HSE06, with a U of 3.9 eV on Mn. In our tests PBEsol+U's value was 8 to 34% above HSE06's in seven magnets, and 81% in one with a narrow gap, so it doesn't compare well with another crystal's in HSE06.", "Of the 6.70 that the ions add to the mean permittivity, 4.29 comes from the vibration at 156 cm⁻¹ (kinetic energy 66% Y and 34% Se), 1.24 from that at 191 cm⁻¹ (64% Mn, 25% Se and 10% Y) and 0.78 from that at 216 cm⁻¹ (70% Y and 30% Se). The lowest vibration that adds 0.1 or more is at 80 cm⁻¹ (53% Se, 25% Mn and 22% Y), and adds 0.39. The polar vibrations' mean frequency, weighted by what each adds and taken over inverse squares, is 152 cm⁻¹.", "The lowest optical vibration's kinetic energy is 51% Se and 49% Y, and the highest one's 74% Y and 26% Se.", "The structure's symmetry forbids piezoelectricity.", "For comparison, the crystal was relaxed again and calculated wholly in PBEsol, with a U of 3.9 eV on Mn, without dispersion forces. Its volume there is 0.4% smaller. Its gap on the k-mesh is then 1.12 eV. That gives a mean electronic permittivity of 6.99 and a static one of 14.5, with the lowest vibration at 43 cm⁻¹. That relaxation, and any run in PBEsol with phonons or Berry phases, count in this record's times, but not in its values.", "A separate calculation in HSE06, on the structure that is given, and free to go on to a finer k-mesh, gave a mean electronic permittivity of 5.90."]}, "run_times": {"this_property": ["r²SCAN+rVV10 finite-difference Γ-point phonons with their ground state (28 atoms, 36 k-points, spin-polarised): 15 min on 16 vCPUs (AMD EPYC).", "r²SCAN+rVV10 single point with Berry-phase polarisation, 16 runs (28 atoms, 48 k-points, spin-polarised): 32 to 75 s each on 16 vCPUs (AMD EPYC), summing to 16 min.", "HSE06 single point (28 atoms, 8 k-points, spin-polarised): 1.7 min on 16 vCPUs (AMD EPYC).", "HSE06 DFPT permittivity and Born charges with their ground state (28 atoms, 8 k-points, spin-polarised): 62 min on 32 vCPUs (AMD EPYC).", "PBEsol+U single point (28 atoms, 18 k-points, spin-polarised): 24 s on 4 vCPUs (AMD EPYC).", "PBEsol+U single point, 2 runs (28 atoms, 64 k-points, spin-polarised): 27 to 33 s each on 16 vCPUs (AMD EPYC).", "PBEsol+U single point with band energies, 4 runs (28 atoms, 64 k-points, spin-polarised): from 27 s (bands at 5 k-points) to 52 s (bands at 44 k-points) on 16 vCPUs (AMD EPYC), summing to 2.6 min.", "PBEsol+U DFPT permittivity and Born charges with their ground state (28 atoms, 36 k-points, further k-points of its own for the field's response, spin-polarised): 3.5 min on 16 vCPUs (AMD EPYC).", "PBEsol+U relaxation (28 atoms, 18 k-points, spin-polarised, 4 steps): 20 s on 16 vCPUs (AMD EPYC).", "PBEsol+U DFPT Γ-point phonons, permittivity and Born charges with their ground state (28 atoms, 36 k-points, further k-points of its own for the field's response, spin-polarised): 9.7 min on 16 vCPUs (AMD EPYC).", "Together these used 47 vCPU-hours."]}}